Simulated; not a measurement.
{"material": "Al(111) on CeO₂(110) (fluorite structure)", "family": "metal films on ceramics with which they would react", "design": {"metal": "Al(111)", "substrate": "CeO2(110)"}, "interface": "Al(111) on CeO₂(110) (fluorite structure)", "metal_structure": "fcc", "model": "A clean film on a clean face, at 0 K. It is strained to a common cell with at least six of its atoms to a layer, and never to a smaller one or a multiple of that, even where the two lattices match, so it usually meets the face at many different sites. The work of adhesion is the work to part them, or twice the metal's surface energy if that is less. The contact angle follows from it by the Young–Dupré equation.", "method": "r²SCAN+rVV10 with PAW at 450 eV, in the DFT code. The learned potential PET-MAD searched for the face's reconstruction and the film's placing, and DFT relaxed the lowest that it found, with the ceramic's lower half held and the film's outer layers rigid. There is no dipole correction. Each material's crystal and surface energy, and an insulator's band edges, were calculated once beforehand, and aren't among this design's timed runs.", "check_against_measurements": {"summary": "This method failed its check. On 45 pairs that would react, changes in the work of adhesion were 1.3 J/m² from those of liquid drops, mostly read at second hand, where 0.45 was allowed and predicting none gives 0.94. Under half of the large changes had the right sign. The drops' works were divided by 0.78, for temperature. A real drop lies on the products of its reaction, while this film lies on the unreacted crystal. The angle was not scored, and the height and any barrier are unchecked.", "properties": {}}, "warnings": ["A barrier below about 1 eV may be no barrier at all, since r²SCAN's Fermi level stops near its own conduction edge, which lies up to 0.8 eV below HSE06's.", "There is no Hubbard U, and no spin unless the metal is a magnet, so electrons that pass to the oxide's cations are poorly described."], "caution": "Some of these results are doubtful; see the notes after them.", "work_of_adhesion_J_per_m2": 1.76, "work_to_part_J_per_m2": 1.76, "work_to_part_before_sides_relax_J_per_m2": 3.8, "work_to_part_by_PET_MAD_J_per_m2": 1.61, "given_back_as_sides_relax_J_per_m2": {"film": 0.81, "ceramic": 1.23}, "contact_angle_degrees": 45, "metal_surface_energy_J_per_m2": 1.03, "ceramic_surface_energy_mean_of_both_faces_J_per_m2": 1.46, "first_layer_above_highest_ceramic_atom_angstrom": 1.35, "first_layer_to_nearest_ceramic_atom": {"Al–Ce": {"least_angstrom": 3.1, "mean_angstrom": 3.34, "film_atoms": 12, "film_atoms_near_the_least": 9, "near_means_within_angstrom": 0.35}, "Al–O": {"least_angstrom": 1.77, "mean_angstrom": 2.45, "film_atoms": 12, "film_atoms_near_the_least": 7, "near_means_within_angstrom": 0.35}}, "in_the_top_angstrom_of_a_cell_of_the_bare_face": "2 O and 1 Ce", "area_angstrom2": 83.1, "film_principal_strains": [0.0461, -0.0391], "angle_as_laid_between_film_shortest_in_plane_bond_and_face_shortest_repeat_degrees": 27.9, "k_mesh": [5, 2, 1], "electron_barrier_with_HSE06_edges_eV": 0.6, "ceramic_HSE06_gap_on_its_mesh_eV": 3.7, "barrier_range_over_the_middle_atoms_eV": 0.98, "barrier_definition": "The bulk's HSE06 conduction edge, lined up on the electrostatic potential at the slab's middle atoms, less the slab's r²SCAN+rVV10 Fermi level. The range is the span of those atoms' line-ups. That span is between single sites of a thin, relaxed slab, and isn't the mean's error. In 173 test designs the innermost atoms alone moved the mean by at most about 0.25 eV.", "bulk_HSE06_and_r2SCAN_edges_seconds_on_16_CPUs": 5, "structure_relaxed_by_PET_MAD": {"cell_angstrom": [[0.0, 5.421, 0.0], [-15.333, 0.0, 0.0], [0.0, 0.0, 28.39]], "elements": ["Ce", "Ce", "Ce", "Ce", "O", "O", "O", "O", "O", "O", "O", "O", "Ce", "Ce", "Ce", "Ce", "O", "O", "O", "O", "O", "O", "O", "O", "Ce", "Ce", "Ce", "Ce", "O", "O", "O", "O", "O", "O", "O", "O", "Ce", "Ce", "Ce", "Ce", "O", "O", "O", "O", "O", "O", "O", "O", "Ce", "Ce", "Ce", "Ce", "O", "O", "O", "O", "O", "O", "O", "O", "Al", "Al", "Al", "Al", "Al", "Al", "Al", "Al", "Al", "Al", "Al", "Al", "Al", "Al", "Al", "Al", "Al", "Al", "Al", "Al", "Al", "Al", "Al", "Al", "Al", "Al", "Al", "Al", "Al", "Al", "Al", "Al", "Al", "Al", "Al", "Al", "Al", "Al", "Al", "Al", "Al", "Al", "Al", "Al", "Al", "Al", "Al", "Al"], "positions_angstrom": [[-9.584, 2.711, 5.626], [-5.751, 2.711, 5.626], [-1.918, 2.711, 5.626], [-13.417, 2.711, 5.626], [-11.498, 1.43, 5.5], [-7.665, 1.43, 5.5], [-3.831, 1.43, 5.5], [-15.331, 1.43, 5.5], [-11.499, 3.998, 5.504], [-7.666, 3.998, 5.504], [-3.833, 3.998, 5.504], [-15.333, 3.998, 5.504], [-11.499, 5.421, 7.311], [-7.666, 5.421, 7.311], [-3.832, 5.421, 7.311], [-15.332, 5.421, 7.311], [-9.583, 4.057, 7.382], [-5.75, 4.057, 7.382], [-1.916, 4.057, 7.382], [-13.416, 4.057, 7.382], [-9.583, 1.362, 7.381], [-5.75, 1.362, 7.381], [-1.916, 1.362, 7.381], [-13.416, 1.362, 7.381], [-9.583, 2.71, 9.304], [-5.75, 2.71, 9.304], [-1.917, 2.71, 9.304], [-13.416, 2.71, 9.304], [-11.5, 1.355, 9.305], [-7.666, 1.355, 9.305], [-3.833, 1.355, 9.305], [0.0, 1.355, 9.305], [-11.5, 4.066, 9.305], [-7.666, 4.066, 9.305], [-3.833, 4.066, 9.305], [0.0, 4.066, 9.305], [-11.514, 5.448, 11.198], [-7.659, 5.423, 11.168], [-3.838, 5.443, 11.211], [0.01, 5.397, 11.154], [-9.553, 4.047, 11.28], [-5.742, 4.067, 11.408], [-1.952, 4.066, 11.286], [-13.389, 4.047, 11.317], [-9.539, 1.313, 11.201], [-5.752, 1.367, 11.305], [-1.873, 1.354, 11.315], [-13.55, 1.348, 11.32], [-9.634, 2.641, 12.985], [-5.779, 2.667, 13.149], [-1.89, 2.735, 13.049], [-13.343, 2.737, 13.128], [-11.372, 4.224, 13.389], [-7.76, 3.816, 13.69], [-3.743, 3.905, 13.647], [-0.027, 4.293, 13.367], [-11.534, 1.528, 12.997], [-7.72, 1.173, 13.35], [-3.8, 1.253, 13.37], [-0.04, 1.669, 13.808], [-13.092, 3.336, 16.236], [-13.041, 6.042, 16.138], [-15.29, 4.618, 15.115], [-18.896, 3.808, 15.471], [-15.436, 7.198, 15.625], [-18.958, 6.458, 15.16], [-21.148, 5.074, 16.166], [-23.45, 3.728, 15.5], [-21.135, 7.76, 16.244], [-23.321, 6.362, 15.114], [-10.957, 4.72, 15.054], [-10.48, 7.445, 16.057], [-11.437, 3.592, 18.328], [-11.498, 6.274, 18.345], [-14.219, 4.817, 18.288], [-16.714, 3.592, 17.288], [-14.127, 7.535, 18.348], [-16.654, 6.309, 18.159], [-19.107, 4.973, 18.212], [-21.784, 3.65, 18.402], [-19.103, 7.693, 18.23], [-21.745, 6.34, 18.41], [-24.296, 4.958, 18.089], [-24.247, 7.659, 18.27], [-9.88, 3.569, 20.586], [-9.88, 6.28, 20.586], [-12.435, 4.924, 20.586], [-14.991, 3.569, 20.586], [-12.435, 7.635, 20.586], [-14.991, 6.28, 20.586], [-17.546, 4.924, 20.586], [-20.102, 3.569, 20.586], [-17.546, 7.635, 20.586], [-20.102, 6.28, 20.586], [-22.657, 4.924, 20.586], [-22.657, 7.635, 20.586], [-13.287, 3.569, 22.89], [-13.287, 6.28, 22.89], [-15.842, 4.924, 22.89], [-18.398, 3.569, 22.89], [-15.842, 7.635, 22.89], [-18.398, 6.28, 22.89], [-20.954, 4.924, 22.89], [-23.509, 3.569, 22.89], [-20.954, 7.635, 22.89], [-23.509, 6.28, 22.89], [-10.732, 4.924, 22.89], [-10.732, 7.635, 22.89]]}, "structure_relaxed_by_DFT": {"cell_angstrom": [[0.0, 5.421, 0.0], [-15.333, 0.0, 0.0], [0.0, 0.0, 28.39]], "elements": ["Ce", "Ce", "Ce", "Ce", "O", "O", "O", "O", "O", "O", "O", "O", "Ce", "Ce", "Ce", "Ce", "O", "O", "O", "O", "O", "O", "O", "O", "Ce", "Ce", "Ce", "Ce", "O", "O", "O", "O", "O", "O", "O", "O", "Ce", "Ce", "Ce", "Ce", "O", "O", "O", "O", "O", "O", "O", "O", "Ce", "Ce", "Ce", "Ce", "O", "O", "O", "O", "O", "O", "O", "O", "Al", "Al", "Al", "Al", "Al", "Al", "Al", "Al", "Al", "Al", "Al", "Al", "Al", "Al", "Al", "Al", "Al", "Al", "Al", "Al", "Al", "Al", "Al", "Al", "Al", "Al", "Al", "Al", "Al", "Al", "Al", "Al", "Al", "Al", "Al", "Al", "Al", "Al", "Al", "Al", "Al", "Al", "Al", "Al", "Al", "Al", "Al", "Al"], "positions_angstrom": [[-9.584, 2.711, 5.626], [-5.751, 2.711, 5.626], [-1.918, 2.711, 5.626], [-13.417, 2.711, 5.626], [-11.498, 1.43, 5.5], [-7.665, 1.43, 5.5], [-3.831, 1.43, 5.5], [-15.331, 1.43, 5.5], [-11.499, 3.998, 5.504], [-7.666, 3.998, 5.504], [-3.833, 3.998, 5.504], [-15.333, 3.998, 5.504], [-11.499, 5.421, 7.311], [-7.666, 5.421, 7.311], [-3.832, 5.421, 7.311], [-15.332, 5.421, 7.311], [-9.583, 4.057, 7.382], [-5.75, 4.057, 7.382], [-1.916, 4.057, 7.382], [-13.416, 4.057, 7.382], [-9.583, 1.362, 7.381], [-5.75, 1.362, 7.381], [-1.916, 1.362, 7.381], [-13.416, 1.362, 7.381], [-9.583, 2.71, 9.304], [-5.75, 2.71, 9.304], [-1.917, 2.71, 9.304], [-13.416, 2.71, 9.304], [-11.5, 1.355, 9.305], [-7.666, 1.355, 9.305], [-3.833, 1.355, 9.305], [0.0, 1.355, 9.305], [-11.5, 4.066, 9.305], [-7.666, 4.066, 9.305], [-3.833, 4.066, 9.305], [0.0, 4.066, 9.305], [-11.513, 5.419, 11.125], [-7.662, 5.432, 11.174], [-3.831, 5.427, 11.221], [-0.0, 5.358, 11.102], [-9.562, 4.077, 11.259], [-5.756, 4.069, 11.394], [-1.944, 4.041, 11.309], [-13.397, 4.027, 11.28], [-9.58, 1.35, 11.219], [-5.739, 1.368, 11.325], [-1.838, 1.347, 11.393], [-13.525, 1.349, 11.406], [-9.618, 2.691, 12.961], [-5.799, 2.676, 13.116], [-1.92, 2.728, 13.105], [-13.332, 2.734, 13.108], [-11.467, 4.115, 13.281], [-7.782, 3.895, 13.623], [-3.766, 3.949, 13.581], [0.046, 4.211, 13.317], [-11.468, 1.292, 13.236], [-7.742, 1.248, 13.34], [-3.785, 1.294, 13.453], [-0.091, 1.427, 14.263], [-12.967, 3.759, 16.162], [-12.862, 6.403, 16.258], [-15.168, 5.101, 14.846], [-19.043, 3.894, 15.404], [-15.245, 7.65, 15.912], [-19.064, 6.559, 15.255], [-21.232, 5.187, 16.163], [-23.46, 3.823, 15.436], [-21.245, 7.86, 16.236], [-23.438, 6.43, 15.094], [-11.168, 5.426, 14.475], [-10.444, 7.834, 16.1], [-11.343, 3.797, 18.324], [-11.302, 6.464, 18.373], [-14.275, 5.081, 18.197], [-16.781, 4.161, 16.919], [-13.919, 7.816, 18.375], [-16.589, 6.667, 18.143], [-19.039, 5.226, 18.175], [-21.632, 3.793, 18.419], [-19.02, 7.949, 18.147], [-21.632, 6.48, 18.424], [-24.157, 5.098, 18.149], [-24.096, 7.818, 18.225], [-9.739, 3.751, 20.576], [-9.739, 6.461, 20.576], [-12.294, 5.106, 20.576], [-14.85, 3.751, 20.576], [-12.294, 7.816, 20.576], [-14.85, 6.461, 20.576], [-17.405, 5.106, 20.576], [-19.961, 3.751, 20.576], [-17.405, 7.816, 20.576], [-19.961, 6.461, 20.576], [-22.516, 5.106, 20.576], [-22.516, 7.816, 20.576], [-13.146, 3.751, 22.88], [-13.146, 6.461, 22.88], [-15.702, 5.106, 22.88], [-18.257, 3.751, 22.88], [-15.702, 7.816, 22.88], [-18.257, 6.461, 22.88], [-20.813, 5.106, 22.88], [-23.368, 3.751, 22.88], [-20.813, 7.816, 22.88], [-23.368, 6.461, 22.88], [-10.591, 5.106, 22.88], [-10.591, 7.816, 22.88]]}, "notes_on_the_results": {"warnings": ["The first layer has been pulled out of shape. For 1 of its 12 Al, the nearest atom of the film's other layers is 4.04 Å away, against 2.80 Å as it was laid. Parting the film just behind that layer wasn't calculated.", "The ceramic's top, from which the height is taken, is at its highest O, and 1.15 Å above the bare face's. Of the atoms in its outer 1 Å, 8 of 8 O have risen by 0.13 to 1.16 Å and 3 of 4 Ce have risen by 0.12 to 0.13 Å. The rest have kept their heights within 0.1 Å.", "By PET-MAD's energies of known phases, these two would react, by 0.22 eV an atom. This is their contact before any new phase has grown."]}, "run_times": ["search of a film's placings with PET-MAD (108 atoms): 128 s on 16 vCPUs (AMD EPYC).", "r²SCAN+rVV10 relaxation of a slab, 6 runs (60 to 108 atoms): 276 to 5,086 s each on 16 vCPUs (Intel Xeon).", "r²SCAN+rVV10 relaxation of a slab, 3 runs (48 atoms): 53 to 600 s each on 16 vCPUs (AMD EPYC, Intel Xeon).", "r²SCAN+rVV10 levels of a slab (108 atoms): 894 s on 16 vCPUs (Intel Xeon)."]}